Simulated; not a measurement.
{"formula": "VCr3Pd12", "space_group": "P4/mmm", "property": "relaxed structure and formation energy", "method": {"name": "r²SCAN", "program": "dft", "known_error": "On magnetic metals in our tests, it missed measured formation enthalpies by 0.08 eV per atom and volumes by 2% on average. Its competing phases and elements may have used any of our builds. Put on one zero, their energies agreed within 0.13 meV per atom in nine of ten, but about one magnetic run in fifty ended in another state."}, "notes": ["A learned potential took the relaxation's first steps, and DFT finished it. No distortion of lower symmetry was looked for, except any that an order of spins or orbitals brings, so the crystal may be unstable against one.", "The hull is built from a list of measured and predicted phases of these elements, in the same method. Most of those were relaxed by a learned potential and then loosely by DFT, which in a few left the potential's cell as it was.", "In our tests the cohesive energies of 22 transition metals missed by 0.4 eV per atom on average, and a compound carries its elements' errors in proportion.", "The states at the Fermi level are averaged over about 0.1 eV.", "A label such as Cr1 counts that element's sites, in the structure's order.", "The formation energy is relative to bcc V, antiferromagnetic bcc Cr and fcc Pd (ferromagnetic in r²SCAN, unlike the real metal; the moments lower that metal by about 10 meV per Pd atom).", "Our list of phases has no other structure of this formula, so none was compared.", "r²SCAN puts the magnetic metals Cr, Fe and Co too low in energy beside many of their compounds, so one that has been made can seem unstable, most of all where that element is among its competing phases. In our tests, the formation energies of CoSb, Co₂P, Zr₂Co, HfCo₂, FeGe, FeSi and Cr₃Si lay about 0.1 to 0.2 eV per atom above measured ones, but those of Pt's alloys with Cr or Fe (CrPt₃, FePt, FePt₃ and Fe₃Pt) lay about as far below.", "r²SCAN can give a metal moments that are too large, or that the real one lacks, and can choose the wrong order."], "structure": {"cell": {"a": 3.886, "c": 15.595}, "sites": [["V", "1a", 0, 0, 0], ["Cr", "1b", 0, 0, 0.5], ["Cr", "2g", 0, 0, 0.2502], ["Pd", "1c", 0.5, 0.5, 0], ["Pd", "1d", 0.5, 0.5, 0.5], ["Pd", "2h", 0.5, 0.5, 0.2487], ["Pd", "4i", 0, 0.5, 0.1224], ["Pd", "4i", 0, 0.5, 0.3748]], "relaxed_in": "r²SCAN", "before_relaxation": {"source": "a calculated one from the Alexandria database", "space_group": "P4/mmm", "cell": {"a": 3.908, "c": 15.586}, "sites": [["V", "1a", 0, 0, 0], ["Cr", "1b", 0, 0, 0.5], ["Cr", "2g", 0, 0, 0.2531], ["Pd", "1c", 0.5, 0.5, 0], ["Pd", "1d", 0.5, 0.5, 0.5], ["Pd", "2h", 0.5, 0.5, 0.248], ["Pd", "4i", 0, 0.5, 0.1211], ["Pd", "4i", 0, 0.5, 0.375]]}}, "values": {"formation_energy_eV_per_atom": -0.196, "energy_above_hull_meV_per_atom": 0, "cohesive_energy_eV_per_atom": 4.22, "band_gap_eV": 0.0, "states_at_fermi_level_per_eV_per_atom": 1.13, "unenhanced_sommerfeld_coefficient_mJ_per_K2_per_mol_of_atoms": 2.67, "density_g_per_cm3": 10.46, "volume_Å3_per_atom": 14.72, "magnetic_order": "antiferromagnetic", "kind_of_order_is_decided_in_this_method": true, "net_moment_μB_per_formula_unit": 0.0, "dimensions_of_bonding": 3, "is_polar": false, "nearest_neighbours_Å": {"Pd–Pd": 2.72, "V–Pd": 2.72, "Cr–Pd": 2.75}, "neighbours": {"V": "12 Pd (8 at 2.72 and 4 at 2.75 Å) [cuboctahedron]", "Cr1 and Cr2": "12 Pd at 2.75 to 2.78 Å [cuboctahedron]", "Pd1": "8 Pd at 2.72 Å and 4 V at 2.75 Å [cuboctahedron]", "Pd2, Pd3 and Pd5": "4 Cr at 2.75 Å and 8 Pd at 2.75 to 2.77 Å [cuboctahedron]", "Pd4": "2 V at 2.72 Å, 8 Pd (2 at 2.72, 4 at 2.75 and 2 at 2.77 Å) and 2 Cr at 2.78 Å [cuboctahedron]"}, "shortest_distances_of_other_pairs_Å": {"V–V": 3.89, "Cr–Cr": 3.89, "V–Cr": 3.9}, "lowest_mixture_of_other_formulas": [{"formula": "CrPd3", "space_group": "Pm-3m", "share_of_atoms": 0.75, "formation_energy_eV_per_atom": -0.161, "structure_is_from": "the Materials Project"}, {"formula": "VPd3", "space_group": "I4/mmm", "share_of_atoms": 0.25, "formation_energy_eV_per_atom": -0.278, "structure_is_from": "the Materials Project"}], "energy_above_that_mixture_meV_per_atom": -6}, "run_times": {"relaxation_and_ground_state": ["The learned potential PET-OMat, first guess at the structure, which DFT may not use (16 atoms): 6 s on 4 vCPUs (AMD EPYC).", "r²SCAN single point, 6 runs (16 atoms, spin-polarised): from 21 s (36 k-points) to 97 s (196 k-points, light settings) on 4 vCPUs (AMD EPYC), summing to 4.5 min.", "r²SCAN single point, 13 runs (spin-polarised): from 18 s (16 atoms, 256 k-points, light settings) to 74 s (32 atoms, 384 k-points) on 16 vCPUs (AMD EPYC), summing to 9.0 min.", "r²SCAN relaxation (16 atoms, 196 k-points, spin-polarised, 5 steps): 2.3 min on 16 vCPUs (AMD EPYC).", "r²SCAN relaxation, 2 runs (spin-polarised, 5 steps): 51 s (32 atoms, 100 k-points) and 60 s (16 atoms, 864 k-points) on 16 vCPUs (AMD EPYC).", "r²SCAN single point with band energies (32 atoms, 384 k-points, bands at 69 k-points, spin-polarised): 1.9 min on 16 vCPUs (AMD EPYC).", "Together these used 4.3 vCPU-hours."]}}